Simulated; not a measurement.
{"formula": "La6RhO12", "space_group": "R-3", "property": "relaxed structure and formation energy", "method": {"name": "r²SCAN", "program": "dft", "known_error": "On oxides and halides in our tests, it missed measured formation enthalpies by 0.07 eV per atom and volumes by 1% on average. Its competing phases and elements may have used any of our builds. Put on one zero, their energies agreed within 0.13 meV per atom in nine of ten, but about one magnetic run in fifty ended in another state."}, "notes": ["A learned potential took the relaxation's first steps, and DFT finished it. No distortion of lower symmetry was looked for, except any that an order of spins or orbitals brings, so the crystal may be unstable against one.", "The hull is built from a list of measured and predicted phases of these elements, in the same method. Most of those were relaxed by a learned potential and then loosely by DFT, which in a few left the potential's cell as it was.", "In our tests the cohesive energies of 22 transition metals missed by 0.4 eV per atom on average, and a compound carries its elements' errors in proportion.", "A label such as O1 counts that element's sites, in the structure's order.", "The formation energy is relative to double hcp La, fcc Rh and O₂ molecules.", "Our list of phases has no other structure of this formula, so none was compared.", "The calculation leaves out spin–orbit coupling, which is strong on Rh, and can change or remove the moments, and with them the order and any gap.", "r²SCAN can choose the wrong magnetic order, or give one to a crystal that really has none."], "caution": "Some of these results are doubtful; see the notes after them.", "structure": {"cell": {"a": 10.286, "c": 9.934}, "sites": [["La", "18f", 0.0486, 0.2566, 0.6489], ["Rh", "3a", 0, 0, 0], ["O", "18f", 0.0381, 0.2281, 0.4052], ["O", "18f", 0.0428, 0.178, 0.894]], "relaxed_in": "r²SCAN", "before_relaxation": {"source": "a calculated one from the Alexandria database", "space_group": "R-3", "cell": {"a": 10.326, "c": 9.977}, "sites": [["La", "18f", 0.0481, 0.2564, 0.6485], ["Rh", "3a", 0, 0, 0], ["O", "18f", 0.0376, 0.2276, 0.4048], ["O", "18f", 0.0418, 0.1808, 0.8933]]}}, "values": {"formation_energy_eV_per_atom": -3.064, "energy_above_hull_meV_per_atom": 45, "cohesive_energy_eV_per_atom": 6.39, "band_gap_eV": 0.74, "gap_is_direct": true, "least_direct_gap_eV": 0.74, "density_g_per_cm3": 6.18, "volume_Å3_per_atom": 15.97, "magnetic_order": "ferromagnetic", "kind_of_order_is_decided_in_this_method": false, "net_moment_μB_per_formula_unit": 3.0, "dimensions_of_bonding": 3, "is_polar": false, "nearest_neighbours_Å": {"Rh–O": 1.96, "La–O": 2.33}, "neighbours": {"La": "7 O at 2.33 to 2.73 Å", "Rh": "6 O at 1.96 Å [RhO₆ octahedron, angles 86 to 94°]", "O1": "4 La at 2.33 to 2.43 Å", "O2": "1 Rh at 1.96 Å and 3 La (1 at 2.56, 1 at 2.62 and 1 at 2.73 Å)"}, "shortest_distances_of_other_pairs_Å": {"La–Rh": 3.75, "La–La": 3.76}, "lowest_mixture_of_other_formulas": [{"formula": "La5Rh2O12", "space_group": "C2/m", "share_of_atoms": 0.5, "formation_energy_eV_per_atom": -2.791, "structure_is_from": "Alexandria"}, {"formula": "La2O3", "space_group": "P-3m1", "share_of_atoms": 0.263, "formation_energy_eV_per_atom": -3.683, "structure_is_from": "the Materials Project"}, {"formula": "La2O2(O2)", "space_group": "C2/m", "share_of_atoms": 0.237, "formation_energy_eV_per_atom": -3.141, "structure_is_by_analogy": true}], "energy_above_that_mixture_meV_per_atom": 45}, "notes_on_the_results": {"notes": ["Through its 7 O, La shares edges with 8 La and 1 Rh, and corners with 2 La and 1 Rh. Through its 6 O, Rh shares edges with 6 La, and corners with 6 La.", "The relaxed crystal is itself among the listed phases, one from Alexandria.", "The magnetic order is undecided, since the lowest states are too close to rank with confidence.", "The gap depends on the order: in r²SCAN and on the same k-points, another state, with opposed spins and no net moment, has a gap that is 0.06 eV wider.", "The band gap is direct, at the zone-boundary point k = (0.5, 0.5, 0). Both edges of the gap belong to the minority spin. Here k is in the reciprocal axes of the conventional cell.", "Without a U, the gap in r²SCAN of a compound with moments on an open d shell can be several times too narrow."]}, "run_times": {"relaxation_and_ground_state": ["The learned potential PET-MAD, first guess at the structure, which DFT may not use (19 atoms): 16 s on 4 vCPUs (AMD EPYC).", "r²SCAN single point, 2 runs (19 atoms): 14 s (81 k-points, light settings) and 16 s (54 k-points, spin-polarised) on 4 vCPUs (AMD EPYC).", "r²SCAN single point, 10 runs (spin-polarised): from 7 s (19 atoms, 81 k-points, light settings) to 46 s (38 atoms, 80 k-points) on 16 vCPUs (AMD EPYC), summing to 3.0 min.", "r²SCAN relaxation (19 atoms, 81 k-points, spin-polarised, 6 steps): 15 s on 16 vCPUs (AMD EPYC).", "r²SCAN single point with band energies, 2 runs (19 atoms, 160 k-points, spin-polarised): 13 s (bands at 7 k-points) and 26 s (bands at 78 k-points) on 16 vCPUs (AMD EPYC).", "Together these used 66 vCPU-minutes."]}}